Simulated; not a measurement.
{"material": "amorphous Mg₀.₈Ti₀.₂O₀.₈₇N₀.₂₂ on GaSb", "family": "amorphous insulators on silicon, germanium and other cubic channels", "design": {"channel": "GaSb", "host": "Mg", "guest": "Ti", "share": 0.2, "nitrogen": 0.2}, "what": "one cell of amorphous Mg₀.₈Ti₀.₂O₀.₈₇N₀.₂₂", "formula": "Mg48Ti12N12O54", "method": "Quenched from the melt with the learned potential PET-MAD, which also gave the vibrations, and relaxed with its cell in r²SCAN (our DFT code). The gap with vibrations is from one snapshot, so its difference from the gap at rest is noisy. A gap is at Γ. It passes over one filled level for every 20 anions, and up to as many empty ones that are spread over fewer than ten atoms. The optical permittivity is from r²SCAN in VASP.", "check_against_measurements": {"summary": "This method failed its check, against internal photoemission from one group on 12 channels and photoemission from seven groups on silicon. Between channels, a change in the insulator's conduction edge over the channel's valence edge was 0.68 eV off (root mean square), where 0.5 was allowed and predicting no change gives 0.70. A change of insulator was 0.69 eV off for electrons, against 0.64, and 0.87 for holes, against 0.92. Without silica, both were about twice as far off as predicting no change. Against internal photoemission, the conduction edges of insulators other than silica lay 0.5 eV too low on silicon, on average, and 0.5 eV too high on germanium. Barriers for holes were 0.7 eV too high on average, and Al₂O₃'s and HfO₂'s on silicon 0.9 to 2.3 eV too high. Nine of the alloy channels weren't compared, SiGe among them. The channel's gap, which the barrier for electrons subtracts, is unchecked, as are the density, the permittivity and the bonds.", "properties": {}}, "caveats": ["By our own rule, a cell is partly crystallised if its cations' strongest Bragg peak is over half a perfect crystal's. Glassy ones have 0.15 to 0.4 of it, and some lie between.", "The hybrid's gaps of these glasses can miss those of real films by about 2 eV either way. Silica's is 9.9 eV against a measured 8.9 (Afanas'ev and Stesmans, 2000)."], "quench_ps": 14.7, "partly_crystallised": false, "density_g_cm3": 3.17, "optical_permittivity_zz": 3.764, "gap_ev": {"r2scan": 2.615, "hse06": 3.53, "dielectric_dependent_pbe0": 4.405, "dielectric_dependent_pbe0_with_vibrations": 4.657}, "cations": {"Mg": {"anions_around": 4.771, "median_bond_angstrom": 2.057}, "Ti": {"anions_around": 5.083, "median_bond_angstrom": 1.924}}, "largest_force_left_ev_angstrom": 0.043, "structure_from_learned_potential": {"lattice_angstrom": [[11.406, 0.0, 0.0], [0.0, 11.406, 0.0], [0.0, 0.0, 11.406]], "sites_fractional": [["Ti", 0.392, 0.2513, 0.016], ["O", 0.1745, 0.0348, 0.4734], ["Mg", 0.6757, 0.6802, 0.5847], ["O", 0.8003, 0.2319, 0.6147], ["Mg", 0.467, 0.9288, 0.1391], ["Mg", 0.709, 0.9115, 0.9341], ["Ti", 0.9167, 0.2799, 0.4965], ["Mg", 0.5334, 0.9919, 0.6376], ["Mg", 0.7054, 0.6703, 0.3194], ["O", 0.0859, 0.6097, 0.4536], ["O", 0.5755, 0.2666, 0.7106], ["O", 0.5246, 0.1614, 0.9473], ["Mg", 0.137, 0.6516, 0.9228], ["Mg", 0.5019, 0.1033, 0.3756], ["O", 0.9452, 0.4235, 0.831], ["Mg", 0.0033, 0.5157, 0.0752], ["O", 0.0939, 0.813, 0.8826], ["Ti", 0.2702, 0.5123, 0.1109], ["N", 0.4239, 0.956, 0.5018], ["Mg", 0.3935, 0.7665, 0.5316], ["O", 0.727, 0.2983, 0.1476], ["O", 0.2465, 0.269, 0.8391], ["O", 0.4649, 0.3606, 0.3872], ["Mg", 0.8923, 0.1568, 0.7508], ["O", 0.3527, 0.5596, 0.5112], ["O", 0.7395, 0.785, 0.1973], ["Mg", 0.2483, 0.8245, 0.7825], ["O", 0.6587, 0.4955, 0.3153], ["O", 0.2021, 0.0134, 0.754], ["O", 0.3836, 0.4226, 0.6974], ["O", 0.5576, 0.9719, 0.2807], ["Mg", 0.6999, 0.3856, 0.681], ["Mg", 0.919, 0.7208, 0.5528], ["O", 0.6201, 0.9853, 0.0589], ["O", 0.4379, 0.3557, 0.9026], ["O", 0.8376, 0.0739, 0.1741], ["Mg", 0.7634, 0.4794, 0.4573], ["Mg", 0.3055, 0.4713, 0.856], ["O", 0.4253, 0.0939, 0.7352], ["O", 0.7996, 0.1854, 0.8995], ["N", 0.2731, 0.3288, 0.1176], ["O", 0.2211, 0.6777, 0.0789], ["Mg", 0.2176, 0.5951, 0.6441], ["O", 0.5396, 0.7083, 0.3931], ["Mg", 0.0061, 0.0162, 0.5281], ["Ti", 0.7654, 0.925, 0.6697], ["N", 0.6863, 0.9476, 0.5326], ["Ti", 0.0235, 0.9125, 0.9929], ["Mg", 0.7398, 0.1111, 0.4966], ["O", 0.3118, 0.2308, 0.6036], ["Mg", 0.5411, 0.7928, 0.8043], ["O", 0.0681, 0.0732, 0.9928], ["Mg", 0.9786, 0.0152, 0.2564], ["O", 0.8937, 0.5792, 0.1991], ["Mg", 0.8131, 0.2108, 0.2809], ["Mg", 0.3027, 0.9583, 0.3643], ["Ti", 0.9829, 0.4916, 0.6956], ["Ti", 0.4212, 0.2619, 0.7427], ["O", 0.7983, 0.6494, 0.459], ["O", 0.5189, 0.7187, 0.6511], ["O", 0.4893, 0.2617, 0.1566], ["N", 0.3307, 0.1528, 0.3196], ["O", 0.3556, 0.5365, 0.2506], ["Mg", 0.4069, 0.7031, 0.2737], ["Mg", 0.6232, 0.7204, 0.0855], ["N", 0.8858, 0.3675, 0.363], ["O", 0.1521, 0.4864, 0.9708], ["Mg", 0.514, 0.5277, 0.4112], ["Mg", 0.0795, 0.3446, 0.9074], ["O", 0.8742, 0.4388, 0.5905], ["N", 0.6709, 0.7337, 0.9134], ["O", 0.002, 0.65, 0.6986], ["Mg", 0.9277, 0.7606, 0.8192], ["Mg", 0.159, 0.2754, 0.6725], ["O", 0.8041, 0.7654, 0.6815], ["Mg", 0.2271, 0.5359, 0.3682], ["Mg", 0.893, 0.7381, 0.1323], ["Mg", 0.9112, 0.1598, 0.0387], ["N", 0.022, 0.8671, 0.1482], ["O", 0.006, 0.8505, 0.4724], ["O", 0.2621, 0.6335, 0.8052], ["O", 0.9064, 0.0083, 0.6689], ["Ti", 0.1762, 0.1167, 0.8659], ["O", 0.6231, 0.5048, 0.5672], ["O", 0.9215, 0.6422, 0.9658], ["Mg", 0.1892, 0.8096, 0.1856], ["Mg", 0.0944, 0.3214, 0.187], ["O", 0.2984, 0.9441, 0.1865], ["Mg", 0.5686, 0.88, 0.4197], ["Mg", 0.3472, 0.3768, 0.5224], ["O", 0.6557, 0.1896, 0.3694], ["N", 0.6476, 0.972, 0.7784], ["Ti", 0.1743, 0.1829, 0.3936], ["Mg", 0.5535, 0.4698, 0.9652], ["O", 0.3042, 0.1081, 0.989], ["N", 0.395, 0.8506, 0.8814], ["O", 0.0492, 0.2035, 0.7981], ["O", 0.2291, 0.3535, 0.3821], ["N", 0.6985, 0.4667, 0.8476], ["O", 0.4697, 0.7585, 0.1308], ["O", 0.2308, 0.7696, 0.6058], ["O", 0.1329, 0.4442, 0.6689], ["Mg", 0.6029, 0.3283, 0.2825], ["Mg", 0.2262, 0.0921, 0.1485], ["Mg", 0.771, 0.4604, 0.1881], ["O", 0.6756, 0.5522, 0.0704], ["Mg", 0.3028, 0.0528, 0.6053], ["N", 0.0929, 0.1559, 0.2568], ["Ti", 0.3558, 0.3049, 0.272], ["O", 0.0681, 0.2374, 0.53], ["O", 0.8961, 0.1196, 0.4215], ["N", 0.2575, 0.7715, 0.3545], ["O", 0.9714, 0.3308, 0.0514], ["O", 0.8786, 0.8966, 0.9336], ["Mg", 0.6316, 0.1634, 0.082], ["Mg", 0.4778, 0.5528, 0.6507], ["O", 0.1161, 0.4937, 0.217], ["Ti", 0.754, 0.5988, 0.9291], ["Mg", 0.9837, 0.5246, 0.3333], ["Mg", 0.7098, 0.9547, 0.2004], ["Mg", 0.372, 0.7195, 0.9934], ["Mg", 0.4367, 0.0177, 0.891], ["Mg", 0.8178, 0.3542, 0.9286], ["Mg", 0.6426, 0.1489, 0.8229], ["Ti", 0.1438, 0.7644, 0.4667], ["O", 0.3948, 0.5425, 0.0063]]}, "structure_after_r2scan": {"lattice_angstrom": [[11.307, 0.083, -0.158], [0.083, 11.617, -0.418], [-0.158, -0.418, 11.077]], "sites_fractional": [["Ti", 0.3738, 0.2565, 0.0079], ["O", 0.1717, 0.0325, 0.4646], ["Mg", 0.673, 0.6828, 0.566], ["O", 0.8021, 0.2727, 0.5858], ["Mg", 0.4333, 0.9202, 0.1074], ["Mg", 0.7227, 0.9214, 0.9339], ["Ti", 0.9269, 0.2853, 0.4774], ["Mg", 0.5379, 0.9927, 0.6275], ["Mg", 0.7116, 0.6512, 0.2965], ["O", 0.0915, 0.6228, 0.4818], ["O", 0.5911, 0.2401, 0.6952], ["O", 0.5266, 0.1747, 0.9201], ["Mg", 0.1203, 0.6486, 0.9104], ["Mg", 0.4978, 0.0999, 0.3673], ["O", 0.9376, 0.3836, 0.8069], ["Mg", 0.005, 0.5267, 0.0878], ["O", 0.125, 0.8177, 0.9094], ["Ti", 0.2637, 0.5144, 0.1121], ["N", 0.4236, 0.9486, 0.4931], ["Mg", 0.4007, 0.7737, 0.5315], ["O", 0.7188, 0.2975, 0.1325], ["O", 0.2639, 0.2533, 0.849], ["O", 0.4641, 0.3556, 0.39], ["Mg", 0.9018, 0.2025, 0.7371], ["O", 0.3505, 0.5533, 0.5207], ["O", 0.7307, 0.8012, 0.2095], ["Mg", 0.2617, 0.8338, 0.7966], ["O", 0.6579, 0.4803, 0.3185], ["O", 0.2046, 0.0006, 0.7484], ["O", 0.4156, 0.4133, 0.6993], ["O", 0.532, 0.9655, 0.2619], ["Mg", 0.6752, 0.3863, 0.6899], ["Mg", 0.9314, 0.708, 0.5628], ["O", 0.6103, 0.996, 0.0443], ["O", 0.4395, 0.3588, 0.9061], ["O", 0.8345, 0.0727, 0.153], ["Mg", 0.7645, 0.4714, 0.4654], ["Mg", 0.3059, 0.4685, 0.846], ["O", 0.4261, 0.0846, 0.7308], ["O", 0.8105, 0.1873, 0.8875], ["N", 0.259, 0.3308, 0.1142], ["O", 0.2084, 0.6671, 0.0852], ["Mg", 0.2199, 0.6029, 0.645], ["O", 0.5443, 0.7005, 0.3924], ["Mg", 0.0058, 0.0231, 0.5289], ["Ti", 0.7713, 0.9323, 0.6557], ["N", 0.687, 0.9551, 0.517], ["Ti", 0.0278, 0.9113, 0.9975], ["Mg", 0.747, 0.1182, 0.4948], ["O", 0.318, 0.2252, 0.6029], ["Mg", 0.5533, 0.7978, 0.807], ["O", 0.0766, 0.07, 0.9992], ["Mg", 0.9717, 0.0257, 0.2553], ["O", 0.8793, 0.587, 0.2082], ["Mg", 0.8082, 0.2074, 0.265], ["Mg", 0.3024, 0.9531, 0.3543], ["Ti", 0.9987, 0.4815, 0.7053], ["Ti", 0.44, 0.2501, 0.7514], ["O", 0.8136, 0.6335, 0.4487], ["O", 0.522, 0.7206, 0.6503], ["O", 0.4797, 0.2629, 0.1513], ["N", 0.328, 0.1526, 0.3115], ["O", 0.3562, 0.5333, 0.2604], ["Mg", 0.4018, 0.6985, 0.27], ["Mg", 0.6128, 0.7452, 0.084], ["N", 0.893, 0.3637, 0.3393], ["O", 0.1426, 0.4864, 0.964], ["Mg", 0.5038, 0.5239, 0.4002], ["Mg", 0.0783, 0.3369, 0.9217], ["O", 0.9264, 0.4544, 0.5615], ["N", 0.6935, 0.7359, 0.9143], ["O", 0.0009, 0.6393, 0.7375], ["Mg", 0.8758, 0.7421, 0.8284], ["Mg", 0.1724, 0.272, 0.6831], ["O", 0.8039, 0.7715, 0.6658], ["Mg", 0.2244, 0.5355, 0.3777], ["Mg", 0.886, 0.7469, 0.1487], ["Mg", 0.916, 0.1558, 0.0282], ["N", 0.0106, 0.8703, 0.1546], ["O", 0.0048, 0.8512, 0.5017], ["O", 0.2744, 0.6357, 0.8161], ["O", 0.8823, 0.0509, 0.6506], ["Ti", 0.1841, 0.1048, 0.8683], ["O", 0.6323, 0.5089, 0.577], ["O", 0.9195, 0.637, 0.9771], ["Mg", 0.1755, 0.8046, 0.1891], ["Mg", 0.0715, 0.334, 0.2168], ["O", 0.2722, 0.939, 0.1772], ["Mg", 0.5687, 0.875, 0.3966], ["Mg", 0.3528, 0.3712, 0.5304], ["O", 0.6559, 0.1761, 0.3481], ["N", 0.6513, 0.964, 0.7722], ["Ti", 0.1767, 0.1818, 0.3948], ["Mg", 0.5507, 0.4657, 0.991], ["O", 0.3149, 0.1002, 0.9935], ["N", 0.4118, 0.8544, 0.9041], ["O", 0.0642, 0.1961, 0.8025], ["O", 0.2233, 0.3522, 0.386], ["N", 0.6965, 0.4628, 0.868], ["O", 0.455, 0.7547, 0.1283], ["O", 0.2442, 0.7739, 0.6193], ["O", 0.1575, 0.4441, 0.6947], ["Mg", 0.598, 0.3217, 0.2804], ["Mg", 0.2168, 0.0914, 0.1449], ["Mg", 0.7839, 0.443, 0.1997], ["O", 0.6606, 0.5744, 0.095], ["Mg", 0.3043, 0.0476, 0.6006], ["N", 0.0851, 0.1648, 0.259], ["Ti", 0.348, 0.3013, 0.2709], ["O", 0.0707, 0.2376, 0.5395], ["O", 0.8981, 0.1192, 0.4077], ["N", 0.2537, 0.7704, 0.3586], ["O", 0.9622, 0.3397, 0.0571], ["O", 0.8893, 0.898, 0.9116], ["Mg", 0.6156, 0.1687, 0.0711], ["Mg", 0.4798, 0.5588, 0.6552], ["O", 0.1073, 0.5039, 0.2348], ["Ti", 0.7501, 0.5944, 0.957], ["Mg", 0.9683, 0.5434, 0.357], ["Mg", 0.693, 0.9714, 0.2004], ["Mg", 0.3582, 0.7078, 0.9811], ["Mg", 0.4625, 0.0171, 0.8887], ["Mg", 0.8155, 0.3492, 0.9393], ["Mg", 0.66, 0.1391, 0.8147], ["Ti", 0.1493, 0.7767, 0.4815], ["O", 0.388, 0.5382, 0.0151]]}, "run_times": ["r²SCAN and HSE06 on the channel's crystal in our DFT code (8 atoms): 64 s on 16 vCPUs (AMD EPYC).", "melt, quench and vibrations of the glass with PET-MAD, 6 runs (126 atoms): 1,205 to 3,466 s each on 4 vCPUs (AMD EPYC, Intel Xeon).", "r²SCAN relaxation of the glass in our DFT code, 6 runs (126 atoms): 212 to 1,013 s each on 16 vCPUs (AMD EPYC, Intel Xeon).", "levels of the glass in our DFT code, once with HSE06 and twice with dielectric-dependent PBE0, 6 runs (126 atoms): 487 to 698 s each on 16 vCPUs (AMD EPYC, Intel Xeon).", "melt and quench of the insulator on the channel with PET-MAD, 10 runs (289 atoms): 868 to 2,065 s each on 16 vCPUs (AMD EPYC, Intel Xeon).", "r²SCAN relaxation of the stack in our DFT code, 10 runs (289 atoms): 389 to 1,651 s each on 16 vCPUs (AMD EPYC, Intel Xeon)."]}